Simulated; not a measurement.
{"title": "The resistivity that dilute P adds to Au", "method": "Plane-wave PAW DFT in our DFT code, at 570 eV with a Fermi–Dirac smearing of 0.1 eV. In a small cell of 64 sites, r²SCAN relaxed each defect from one or more shaken starts with no symmetry, and the lowest end was searched for lower electronic and magnetic states in each functional but LAK, which is run without spin, and only where r²SCAN finds no moment. A moment that gains under 0.01 eV is dropped. That form, and up to two within 0.2 eV of it, were then relaxed with their symmetry held in a large cell of 216 sites at the crystal's own lattice, which chose between them. The resistivity is that of a lone defect in the infinite metal, to all orders in the large cell's self-consistent potential (on 3×3×3 k-points), and is averaged over its equivalent sites and orientations. One at.% is one defect for each 100 of the crystal's atoms. PBEsol, RPBE and LAK take the same structure, scaled to their own volume of the crystal. It's the cold, dilute limit, with no phonons, clusters or Kondo effect, and with no spin–orbit coupling unless that is named.", "our tests": "In our r²SCAN tests on about ten symmetric defects in six good metals, a denser mesh or a smearing of 0.04 eV changed the resistivity by at most 2%, and a cell of half the size by at most 4% (or 5% for one very weak scatterer). On 28 impurities' places, about twice as many fresh starts of the same kinds found nothing lower by more than about 0.01 eV, but other kinds of start often did. The functionals' spread is no bound on the error. Every guest between the sites also had a separate search, which began with it in a host atom's place. That found a lower form for about one in twelve, all in compounds, and their records give that form or tell of it. About half of all the guests between the sites also had a wider search in VASP, which led to a form lower than ours for about 4% of them, so some of the rest probably have one too. Where H, B, C, N, O, F, P, S, Cl or Ar stands for a host atom, it was also searched from farther off that site. That found a lower form or pair at about one site in five, as their records say. Other guests had that search only in a few roomy hosts. About 600 of the searched sites also had a wider search in VASP, which led to a still lower form or pair at about 4% of them, so some of the rest probably have one too.", "lab check": "This method passed its lab check on elemental metals. The main method differed from the measured residual resistivities of 67 solutes and vacancies, in 12 elemental metals, by 30% on average, where our limit for passing is 35%. The 6 vacancies were off by a factor of 1.6 on average (5 too high), and the 12 solutes in cobalt by a factor of 1.6 on average (11 too low). The worst was a magnetic solute, too low by a factor of 4.9 in r²SCAN, but within a quarter in three other functionals. The main method differed from 6 less certain values, among them Ru's only two, by a factor of 2.3 on average. We found no measurement for Rh, Ir or a compound.", "host": {"formula": "Au", "structure": "fcc", "space group": "Fm-3m (225)", "a, b and c in r²SCAN, Å": [4.124, 4.124, 4.124]}, "defects": [{"defect": "P between the sites", "the added resistivity in the dilute limit, in µΩ·cm per at.%, as a mean over directions": {"r²SCAN": 9.43, "PBEsol": 9.11, "RPBE": 9.44, "LAK": 9.92}, "the methods' range, as % of their mean": 9, "that resistivity from the small cell, in r²SCAN": {"relaxed": 9.45, "relaxed, with spin–orbit coupling": 9.54}, "the relaxed defect, in r²SCAN": {"nearest atoms' distances from it, Å (and those of their sites in the perfect crystal)": ["6 Au at 2.37 (2.06)"], "largest move of a host atom, Å": 0.31, "swelling of the crystal at a fixed number of sites, Å³, from the stress": 27.0, "Bader charge, e": 0.27}, "search": {"starts": 4, "of which ended in this form": 3, "next lowest ends, in r²SCAN": [{"eV higher, in the small cell": 0.46, "nearest atoms": {"Au": 4}, "shortest distance, Å": 2.23}]}, "doubts": ["Some of these results are doubtful; see the notes after them."], "notes_on_the_results": {"doubts": ["Its r²SCAN energy of formation is about 0.3 eV lower than in the small cell, and so may not have converged."]}}, {"defect": "P on the Au site", "the added resistivity in the dilute limit, in µΩ·cm per at.%, as a mean over directions": {"r²SCAN": 9.71, "PBEsol": 9.57, "RPBE": 9.84, "LAK": 9.82}, "the methods' range, as % of their mean": 3, "that resistivity from the small cell, in r²SCAN": {"relaxed": 9.6, "with the host's atoms left on their sites": 9.49, "relaxed, with spin–orbit coupling": 9.74}, "the relaxed defect, in r²SCAN": {"nearest atoms' distances from it, Å (and those of their sites in the perfect crystal)": ["4 Au at 2.55 (2.52)", "4 Au at 2.98 (2.98)"], "largest move of a host atom, Å": 0.07, "distance from the site's middle, Å": 0.62, "swelling of the crystal at a fixed number of sites, Å³, from the stress": 2.3, "Bader charge, e": 0.08}, "search": {"starts": 2, "of which ended in this form": 2}}], "where it sits": {"about": "Each place's energy over the lowest one's, in eV, with any host atom that it replaces returned to the crystal. Vibrations are left out, and this doesn't say how much dissolves.", "between the sites": {"r²SCAN": 0.72, "PBEsol": 1.04, "RPBE": 0.6}, "on the Au site": {"r²SCAN": 0.0, "PBEsol": 0.0, "RPBE": 0.0}}, "series": ["The resistivity of P between the sites in conductors for wiring", "The resistivity of foreign atoms between the sites of Au", "The resistivity of P in place of an atom in conductors for wiring", "The resistivity of foreign atoms on the Au site of Au"], "structures, in r²SCAN": {"crystal": {"primitive vectors, Å": [[0.0, 2.0622, 2.0622], [2.0622, 0.0, 2.0622], [2.0622, 2.0622, 0.0]], "atoms, Å": ["Au 0 0 0"], "supercell, in primitive vectors": [[6, 0, 0], [0, 6, 0], [0, 0, 6]]}, "P between the sites": {"place in the crystal, Å": [2.062, 2.062, 2.062], "nearest atoms, from there": ["P 0 0 0", "Au 0 0 -2.374", "Au 0 -2.374 0", "Au 2.374 0 0", "Au -2.374 0 0", "Au 0 2.374 0", "Au 0 0 2.374", "Au -2.072 -2.072 -2.072", "Au 2.072 2.072 -2.072", "Au 2.072 -2.072 2.072", "Au 2.072 2.072 2.072", "Au -2.072 -2.072 2.072", "Au -2.072 2.072 -2.072", "Au -2.072 2.072 2.072", "Au 2.072 -2.072 -2.072"]}, "P on the Au site": {"place in the crystal, Å": [0.0, 0.0, 0.0], "nearest atoms, from there": ["P 0 0 0.621", "Au -2.042 0 -2.061", "Au 0 2.042 -2.061", "Au 0 -2.042 -2.061", "Au 2.042 0 -2.061", "Au 2.055 2.055 -0.028", "Au -2.055 -2.055 -0.028", "Au -2.055 2.055 -0.028", "Au 2.055 -2.055 -0.028", "Au 2.087 0 2.084", "Au 0 -2.087 2.084", "Au 0 2.087 2.084", "Au -2.087 0 2.084", "Au 0 0 -4.12", "Au 0 4.122 -0.014", "Au -4.122 0 -0.014", "Au 4.122 0 -0.014", "Au 0 -4.122 -0.014", "Au 0 0 4.198"]}}, "run_times": ["r²SCAN relaxation of the perfect crystal in our DFT code (1 atoms): 6 s on 8 vCPUs (AMD EPYC).", "r²SCAN relaxations from several starts, without symmetry, in our DFT code, 2 runs (64 to 65 atoms): 896 to 3,823 s each on 16 vCPUs (AMD EPYC, Intel Xeon).", "r²SCAN search for lower electronic states in our DFT code, 2 runs (64 to 65 atoms): 627 to 1,445 s each on 16 vCPUs (AMD EPYC, Intel Xeon).", "PBEsol stresses of the perfect crystal, for its volume, in our DFT code (1 atoms): 8 s on 8 vCPUs (AMD EPYC).", "PBEsol search for lower electronic states in our DFT code, 2 runs (64 to 65 atoms): 365 to 675 s each on 16 vCPUs (Intel Xeon, Intel Xeon 6975P-C).", "RPBE stresses of the perfect crystal, for its volume, in our DFT code (1 atoms): 7 s on 8 vCPUs (AMD EPYC).", "RPBE search for lower electronic states in our DFT code, 2 runs (64 to 65 atoms): 191 to 563 s each on 16 vCPUs (AMD EPYC, AMD EPYC 9755).", "r²SCAN relaxation in our DFT code (217 atoms): 233 s on 16 vCPUs (Intel Xeon 6975P-C).", "r²SCAN residual resistivity in our DFT code, 5 runs (64 to 217 atoms): 68 to 970 s each on 16 vCPUs (Intel Xeon, Intel Xeon 6975P-C, Intel Xeon Platinum 8488C).", "PBEsol residual resistivity in our DFT code, 2 runs (216 to 217 atoms): 389 to 686 s each on 16 vCPUs (AMD EPYC, Intel Xeon 6975P-C).", "RPBE residual resistivity in our DFT code, 2 runs (216 to 217 atoms): 1,039 to 1,176 s each on 16 vCPUs (Intel Xeon).", "LAK stresses of the perfect crystal, for its volume, in our DFT code (1 atoms): 8 s on 8 vCPUs (AMD EPYC).", "LAK residual resistivity in our DFT code (217 atoms): 392 s on 16 vCPUs (AMD EPYC).", "r²SCAN+SOC residual resistivity in our DFT code (65 atoms): 290 s on 16 vCPUs (AMD EPYC).", "r²SCAN single point on the perfect supercell in our DFT code, 2 runs (64 to 216 atoms): 9 to 93 s each on 16 vCPUs (AMD EPYC, Intel Xeon).", "PBEsol single point on the perfect supercell in our DFT code (216 atoms): 62 s on 16 vCPUs (Intel Xeon).", "RPBE single point on the perfect supercell in our DFT code (216 atoms): 108 s on 16 vCPUs (Intel Xeon Platinum 8259CL).", "r²SCAN stresses of the perfect crystal, for its volume, in our DFT code (1 atoms): 6 s on 8 vCPUs (AMD EPYC).", "r²SCAN relaxation in our DFT code, in which at least one calculation stopped for want of memory, 2 runs: 263 to 428 s each on 16 vCPUs (AMD EPYC, Intel Xeon 6975P-C).", "r²SCAN relaxation in our DFT code, 2 runs (216 atoms): 43 to 53 s each on one H100.", "LAK residual resistivity in our DFT code, in which at least one calculation stopped for want of memory: 624 s on 16 vCPUs (Intel Xeon 6975P-C).", "LAK residual resistivity in our DFT code (216 atoms): 36 s on one H100.", "r²SCAN+SOC residual resistivity in our DFT code, in which at least one calculation stopped for want of memory: 1,185 s on 16 vCPUs (Intel Xeon 6975P-C).", "r²SCAN+SOC residual resistivity in our DFT code (64 atoms): 29 s on one H100."]}